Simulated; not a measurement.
{"formula": "Ba5Sr2Au4", "space_group": "C2/m", "property": "electric field gradients and quadrupole couplings", "method": {"name": "r²SCAN", "program": "dft", "known_error": "These runs use the DFT code's usual PAW data, as the ground state did."}, "notes": ["The gradients are for atoms at rest. Vzz is the tensor's principal value of largest size. A coupling is the size of eQVzz/h, for the isotope's tabulated quadrupole moment Q (Stone, IAEA, INDC(NDS)-0833, 2021). A site's number counts its element's sites in the structure's order.", "Spin–orbit coupling is left out, which can move the gradients at and beside Au. In our tests it moved some heavy elements' by next to nothing, and Bi's in Bi₂Se₃ by over half.", "The gradients are those of the magnetic state, whose order, uneven filling of the orbitals or slight distortion can give a site a gradient or an asymmetry that the structure's symmetry forbids. Where it makes a site's atoms differ, the largest is given. An NQR line leaves out the hyperfine field of that order, which would split it."], "caution": "Some of these results are doubtful; see the notes after them.", "values": {"sites": {"Ba1": {"Vzz_1e21_V_per_m2": 9.92, "asymmetry": 0.22, "isotope": "137Ba", "quadrupole_coupling_size_MHz": 56.6, "highest_NQR_line_MHz": 28.5}, "Ba2": {"Vzz_1e21_V_per_m2": 5.16, "asymmetry": 0.17, "isotope": "137Ba", "quadrupole_coupling_size_MHz": 29.4, "highest_NQR_line_MHz": 14.8}, "Ba3": {"Vzz_1e21_V_per_m2": 4.65, "asymmetry": 0.17, "isotope": "137Ba", "quadrupole_coupling_size_MHz": 26.5, "highest_NQR_line_MHz": 13.3}, "Sr": {"Vzz_1e21_V_per_m2": 1.25, "asymmetry": 0.92, "isotope": "87Sr", "quadrupole_coupling_size_MHz": 9.2, "highest_NQR_line_MHz": 1.42}, "Au1": {"Vzz_1e21_V_per_m2": -9.52, "asymmetry": 0.52, "Vzz_axis": "along a (towards a neighbouring Ba)", "isotope": "197Au", "quadrupole_coupling_size_MHz": 126, "highest_NQR_line_MHz": 65.7}, "Au2": {"Vzz_1e21_V_per_m2": -8.73, "asymmetry": 0.65, "Vzz_axis": "at 64° to its shortest bond (to Sr)", "isotope": "197Au", "quadrupole_coupling_size_MHz": 116, "highest_NQR_line_MHz": 61.6}}}, "structure": {"cell": {"a": 19.601, "b": 4.675, "c": 11.624, "beta": 124.88}, "sites": [["Ba", "2a", 0, 0, 0], ["Ba", "4i", 0.2516, 0, 0.1627], ["Ba", "4i", 0.3527, 0, 0.627], ["Sr", "4i", 0.0418, 0, 0.6931], ["Au", "4i", 0.1577, 0, 0.5792], ["Au", "4i", 0.4045, 0, 0.0829]], "relaxed_in": "r²SCAN", "starting_structure": "a calculated one from the Alexandria database"}, "ground_state": {"method": "r²SCAN", "program": "dft", "energy_above_hull_meV_per_atom": 28, "magnetic_order": "ferromagnetic", "kind_of_order_is_decided_in_this_method": false}, "notes_on_the_results": {"notes": ["By Löwdin's projections in the DFT code, Au1's d orbitals hold 9.70 electrons, and dxy + dx²−y² − (dxz + dyz)/2 − dz² is 0.00, with z along the axis of Vzz; Au2's d orbitals hold 9.71 electrons, and dxy + dx²−y² − (dxz + dyz)/2 − dz² is −0.01, with z along the axis of Vzz. These counts move charge from anions to cations, so they compare only between sites with like neighbours, and to about 0.03 electron. A positive imbalance makes Vzz more positive, but uneven p orbitals, which aren't counted, often outweigh it.", "The gradient at Au1 and Au2 is less sure than the known error says. Those of linear gold(I) were 11 to 38% too small, and those of square-planar gold(III) up to 1.9 mm/s off, most of all where the measured one is near zero.", "At Ba1, Ba2, Ba3 and Sr, a coarser mesh of k-points may change the gradient by up to a quarter, or by 0.04 × 10²¹ V/m² where it is small.", "Where the asymmetry is near 1, Vzz's sign and axis say little.", "The remaining notes are on the crystal's structure and ground state.", "The magnetic order is undecided, since no order with opposed spins was tried. DFT often gives a metal weak moments that the real one lacks, so this one's may not be real."]}, "run_times": {"this_property": ["r²SCAN single point with electric field gradients (11 atoms, 432 k-points, spin-polarised): 3.8 min on 16 vCPUs (Intel Xeon).", "r²SCAN single point with electric field gradients on a coarser k-mesh as a check (11 atoms, 225 k-points, spin-polarised): 1.9 min on 16 vCPUs (Intel Xeon).", "r²SCAN single point (11 atoms, 225 k-points, spin-polarised): 91 s on 16 vCPUs (AMD EPYC).", "Together these used 1.9 vCPU-hours."]}}